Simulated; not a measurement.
{"formula": "Tl2MnGaO6", "space_group": "P1", "property": "relaxed structure and formation energy", "method": {"name": "r²SCAN", "program": "our DFT code", "known_error": "On oxides and halides in our tests, it missed measured formation enthalpies by 0.07 eV per atom and volumes by 1% on average. Its competing phases and elements may have used any of our builds. Put on one zero, their energies agreed within 0.13 meV per atom in nine of ten, but about one magnetic run in fifty ended in another state."}, "notes": ["A learned potential took the relaxation's first steps, and DFT finished it. No distortion of lower symmetry was looked for, except any that an order of spins or orbitals brings, so the crystal may be unstable against one.", "The values with spin–orbit coupling rest on a further run, with no atom moved and the spins started along c. All the others leave it out. In our tests on six compounds, our DFT code and VASP differed by 0.01 eV per atom on average in the coupling's effect on the formation energy.", "The hull is built from a list of measured and predicted phases of these elements, in the same method. Most of those were relaxed by a learned potential and then loosely by DFT, which in a few left the potential's cell as it was.", "In our tests the cohesive energies of 22 transition metals missed by 0.4 eV per atom on average, and a compound carries its elements' errors in proportion.", "Without spin–orbit coupling, which lowers free atoms of Tl, Pb, Bi and Po, the cohesive energy is too high.", "A label such as Tl1 counts that element's sites, in the structure's order.", "Our list of phases has no other structure of this formula, so none was compared.", "Its gap is called direct or indirect in the zone of the magnetic cell, which is twice as large as the crystal's primitive cell and folds its bands.", "r²SCAN can choose the wrong magnetic order, or give one to a crystal that really has none."], "caution": "Some of these results are doubtful; see the notes after them.", "values": {"formation_energy_eV_per_atom": -1.384, "energy_above_hull_meV_per_atom": 98, "cohesive_energy_eV_per_atom": 4.11, "band_gap_eV": 0.06, "gap_is_direct": false, "least_direct_gap_eV": 0.09, "density_g_per_cm3": 9.05, "volume_Å3_per_atom": 11.55, "magnetic_order": "antiferromagnetic", "kind_of_order_is_decided_in_this_method": false, "net_moment_μB_per_formula_unit": 0.0, "formation_energy_with_spin_orbit_eV_per_atom": -1.366, "band_gap_with_spin_orbit_eV": 0.06, "dimensions_of_bonding": 3, "is_polar": true, "nearest_neighbours_Å": {"Mn–O": 1.9, "Ga–O": 1.93, "Tl–O": 2.14}, "neighbours": {"Tl1 and Tl2": "6 O at 2.14 to 2.69 Å [more O from 3.06 Å]", "Mn": "6 O at 1.90 to 2.28 Å [MnO₆ octahedron, uneven bonds, angles 84 to 98°]", "Ga": "6 O at 1.93 to 2.08 Å [GaO₆ octahedron, angles 83 to 97°]", "O1, O3 and O4": "1 Mn at 1.90 to 1.98 Å, 1 Ga at 1.98 to 2.05 Å and 2 Tl (1 at 2.17 to 2.20 and 1 at 2.46 to 2.69 Å)", "O2": "1 Mn at 1.92 Å, 1 Ga at 2.08 Å and 2 Tl at 2.20 and 2.43 Å", "O5": "1 Ga at 1.93 Å, 2 Tl at 2.14 and 2.43 Å and 1 Mn at 2.28 Å", "O6": "1 Ga at 1.98 Å, 2 Tl at 2.15 and 2.40 Å and 1 Mn at 2.20 Å"}, "shortest_distances_of_other_pairs_Å": {"Tl–Mn": 3.16, "Tl–Ga": 3.18, "Tl–Tl": 3.76, "Mn–Ga": 3.77}, "lowest_mixture_of_other_formulas": [{"formula": "Tl2O3", "space_group": "Ia-3", "share_of_atoms": 0.396, "formation_energy_eV_per_atom": -0.783, "structure_is_from": "the Materials Project"}, {"formula": "TlMn6O12", "space_group": "I4/m", "share_of_atoms": 0.317, "formation_energy_eV_per_atom": -1.968, "structure_is_by_analogy": true}, {"formula": "Ga2O3", "space_group": "C2/m", "share_of_atoms": 0.188, "formation_energy_eV_per_atom": -2.087, "structure_is_from": "the Materials Project"}, {"formula": "TlGaO2", "space_group": "Ima2", "share_of_atoms": 0.1, "formation_energy_eV_per_atom": -1.57, "structure_is_from": "OQMD"}], "energy_above_that_mixture_meV_per_atom": 98}, "structure": {"cell": {"a": 5.303, "b": 5.408, "c": 5.429, "alpha": 61.45, "beta": 89.96, "gamma": 61.94}, "sites": [["Tl", "1a", 0, 0, 0], ["Tl", "1a", 0.4863, 0.0083, 0.4965], ["Mn", "1a", 0.2609, 0.4733, 0.8061], ["Ga", "1a", 0.7596, 0.4702, 0.3046], ["O", "1a", 0.039, 0.34, 0.0819], ["O", "1a", 0.1236, 0.3382, 0.5933], ["O", "1a", 0.4094, 0.5588, 0.0663], ["O", "1a", 0.5097, 0.5646, 0.5725], ["O", "1a", 0.6406, 0.9304, 0.1038], ["O", "1a", 0.8892, 0.9979, 0.5725]], "relaxed_in": "r²SCAN", "before_relaxation": {"source": "a calculated one from the Alexandria database", "space_group": "P1", "cell": {"a": 5.392, "b": 5.478, "c": 5.56, "alpha": 61.6, "beta": 89.79, "gamma": 61.82}, "sites": [["Tl", "1a", 0, 0, 0], ["Tl", "1a", 0.4917, 0.0058, 0.4994], ["Mn", "1a", 0.2701, 0.4613, 0.8242], ["Ga", "1a", 0.7679, 0.4582, 0.3201], ["O", "1a", 0.0486, 0.3227, 0.1021], ["O", "1a", 0.1369, 0.3201, 0.6132], ["O", "1a", 0.4151, 0.5424, 0.0935], ["O", "1a", 0.5316, 0.5449, 0.6009], ["O", "1a", 0.652, 0.915, 0.1259], ["O", "1a", 0.8984, 0.9857, 0.5898]]}}, "notes_on_the_results": {"notes": ["Through its 6 O, Tl1 shares a face with 1 Ga, edges with 3 Mn, and corners with 6 Tl (Tl–O–Tl 108 to 115°) and 3 Ga. Through its 6 O, Tl2 shares a face with 1 Mn, edges with 3 Ga, and corners with 6 Tl (Tl–O–Tl 108 to 115°) and 3 Mn. Through its 6 O, Mn shares a face with 1 Tl, edges with 3 Tl, and corners with 3 Tl and 6 Ga. Through its 6 O, Ga shares a face with 1 Tl, edges with 3 Tl, and corners with 3 Tl and 6 Mn.", "The formation energy is relative to hcp Tl, antiferromagnetic δ-Mn (lower in r²SCAN than its usual form), α-Ga and O₂ molecules.", "The magnetic order is undecided, since the lowest states are too close to rank with confidence.", "Spin–orbit coupling changes the gap by at most a third, and on average narrows the direct gaps by under a third of the least one, so the bands are taken not to be inverted by it.", "Without a U, the gap in r²SCAN of a compound with moments on an open d shell can be several times too narrow."]}, "run_times": {"relaxation_and_ground_state": ["The learned potential PET-OMat, first guess at the structure, which DFT may not use (10 atoms): 6 s on 4 vCPUs (AMD EPYC).", "Our DFT code, r²SCAN single point (10 atoms, 80 k-points, spin-polarised): 28 s on 4 vCPUs (Intel Xeon).", "Our DFT code, r²SCAN single point, 13 runs (spin-polarised): from 9 s (10 atoms, 252 k-points, light settings) to 41 s (20 atoms, 450 k-points) on 16 vCPUs, summing to 5.0 min.", "Our DFT code, r²SCAN relaxation (10 atoms, 7×7×7 k-mesh, spin-polarised, 8 steps): 39 s on 16 vCPUs (AMD EPYC).", "Our DFT code, r²SCAN single point with band energies, 6 runs (20 atoms, spin-polarised): from 26 s (126 k-points, bands at 17 k-points) to 4.1 min (450 k-points, bands at 503 k-points) on 16 vCPUs (Intel Xeon), summing to 11 min.", "Our DFT code, r²SCAN+SOC single point with band energies, 2 runs (20 atoms, 126 k-points): 77 s (bands at 17 k-points) and 2.6 min (with a search for the band edges over many further k-points) on 16 vCPUs (Intel Xeon).", "Together these used 5.6 vCPU-hours."]}}